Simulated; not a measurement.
{"formula": "Ti6Sn2As", "space_group": "P-62m", "property": "electron–phonon coupling and superconductivity", "method": {"name": "An attempt at harmonic phonons and their coupling to the electrons by linear response in PBEsol, with spin–orbit coupling, and then at the isotropic Eliashberg equations, with an assumed μ* of 0.13, the conventional value (arXiv:cond-mat/9604124), which we take at the phonons' root mean square energy", "program": "dft"}, "notes": ["The second relaxation has no spin–orbit coupling.", "It's in PBEsol since we don't run r²SCAN's linear response with spin–orbit coupling."], "caution": "Some of these results are doubtful; see the notes after them.", "values": {"electron_phonon_coupling_lambda": null, "superconducting_temperature_K": null}, "structure": {"cell": {"a": 7.179, "c": 3.612}, "sites": [["Ti", "3f", 0.2452, 0, 0], ["Ti", "3g", 0.616, 0, 0.5], ["Sn", "2c", "1/3", "2/3", 0], ["As", "1b", 0, 0, 0.5]], "relaxed_in": "r²SCAN", "starting_structure": "a calculated one from the Open Quantum Materials Database"}, "ground_state": {"method": "r²SCAN", "program": "dft", "energy_above_hull_meV_per_atom": 0, "magnetic_order": "none"}, "notes_on_the_results": {"notes": ["No value is given. Its Fermi surface has features that are too fine for the mesh. There were 2 runs, in which the phonons' mesh, the k-points and the Fermi surface's mesh stood for supercells of the following widths. At 14, 28 and 85 Å, the Fermi surface wasn't well resolved, and λ was 0.53. At 14, 28 and 114 Å, the same happened. No larger mesh was tried, by our limits on a calculation's memory and time.", "The run's numbers follow all the same. They may be far off.", "The DFT code relaxed the crystal again in PBEsol, where its volume is 2.5% smaller. Linear response gave its harmonic phonons and their coupling to the electrons, with spin–orbit coupling, on a mesh that stands for a supercell 14 Å wide. The electrons' smearing of 0.4 eV, with which the phonons were calculated, can hide a weak charge-density wave. For the sums over the Fermi surface, the phonons and their coupling were interpolated onto a much denser mesh.", "Coupling: λ = 0.53, with 0.91 states per eV per atom at PBEsol's Fermi level. The density of states is averaged over much less than 0.1 eV, and a mean over that range differs from it. The phonons that couple have a logarithmic mean of 17.2 meV and a root mean square of 21.7 meV, so λ⟨ω²⟩ = 248 meV². That product goes inversely as the mass of the atoms that move, so it weighs light atoms most, and compares the strength of scattering only between crystals of like masses. The highest phonon is 46.2 meV.", "Phonons under 23.0 meV give half of λ. By wavevector, the 19% of the zone that couples most strongly gives half. The three lowest of the 27 branches give 23%. By the atoms that move, Ti gives 0.33, Sn gives 0.13 and As gives 0.07.", "Transition: the isotropic Eliashberg equations give 1.6 K with an assumed repulsion of μ* = 0.13 at the phonons' root mean square energy, 2.7 K with 0.10 and 0.87 K with 0.16. McMillan's formula gives 1.9 K, and Allen and Dynes's 1.9 K.", "The anisotropic equations, which let the gap vary over the Fermi surface as it can in a clean crystal, and follow the density of states away from the Fermi level, give 2.7 K. At a quarter of that temperature, the middle 90% of the states at the Fermi level have gaps of 0.13 to 0.52 meV, a spread of 113% of their mean.", "The coupling makes the electrons 1 + λ = 1.53 times as heavy, and with that their heat capacity over the temperature is γ = 29.45 mJ/(mol K²) per formula unit. The bands alone give a plasma energy of E = 2.3 eV and a Fermi speed of v = 0.20 × 10⁶ m/s, in the mean over directions. Without defects, the London penetration depth is then ħc√(1 + λ)/E = 107 nm. Mitrović's fit gives a superconducting gap of Δ = 0.245 meV for the isotropic transition, and so a coherence length of ħv/(πΔ(1 + λ)) = 109 nm.", "With an eighth of the points on the mesh for the Fermi surface, λ comes out 1% higher, and the transition within 0.1 K. The density of states on the mesh for the Fermi surface is 25% above the converged one, so λ is probably about as much too high. The figure that is given for the states at the Fermi level is the converged one, and not the mesh's. These numbers are from the run at 14, 28 and 114 Å.", "The Fermi level lies on a narrow peak, where the density of states is 27% above its mean over about 0.2 eV either way. The smeared phonons don't feel that peak, and scattering would wash it out, so λ may be too high. Spin fluctuations are left out, and if they are strong here they would lower the transition, or remove it."], "on_the_method": {"known_error": "In our tests on 11 heavy superconductors it gave 0.4 to 3.4 times the measured transition temperatures, and typically 0.8 times. Those runs had passed the checks that this one failed."}}, "run_times": {"this_property": ["PBEsol single point, 2 runs (9 atoms): 12 s (112 k-points) and 32 s (686 k-points) on 4 vCPUs (Intel Xeon).", "PBEsol relaxation (9 atoms, 270 k-points, 5 steps): 26 s on 4 vCPUs (Intel Xeon).", "PBEsol+SOC DFPT electron–phonon coupling with its ground state, Boltzmann resistivity and Eliashberg equations, 2 runs (9 atoms, 128 k-points, 16-point q-mesh): 30 min (3,456-point fine k- and q-mesh) and 33 min (8,192-point fine k- and q-mesh) on 60 vCPUs (Intel Xeon).", "Together these used 63 vCPU-hours."]}}